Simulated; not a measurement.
{"formula": "Mg5InSn3", "space_group": "P6_3/mcm", "property": "optical response and colour of a metal", "method": {"name": "r²SCAN", "program": "dft", "known_error": "In our tests on 21 metals, its reflectance near 633 nm missed the measured one by 4 percentage points in the median, but by 19 to 28 in copper, TiN and AuAl₂, and in an earlier test by 38 in VN."}, "notes": ["The spectrum is that of independent particles, without local fields or spin–orbit coupling. The free electrons' damping isn't calculated, but taken as 0.1 eV. The transitions between bands are smeared by 0.1 eV, and their lifetimes, which would smooth peaks and dips, are left out.", "A reflectance is a flat surface's at normal incidence, and the colour is that of its mirror reflection in daylight. They and ε are means over polarisations. The film is free-standing and has that mean ε, and the sunlight is AM1.5G. The sphere is far smaller than the wavelength, and a value for a range is a mean over photon energy. The dip is the lowest clear local minimum from 390 to 750 nm, and its place is only rough.", "The lowest plasmon is taken as the first energy at which ε₁ rises through zero with an ε₂ under 2, or under 5 if that zero is sharp. The strongest peak of energy loss can lie far higher. Over 8 eV ε₁ often grazes zero, so the plasmon can be many eV wide, and another zero could have counted. Its energy hasn't been tested against measurement.", "The remaining notes are on the crystal's structure and ground state.", "r²SCAN puts grey tin, the reference for Sn, about 0.1 eV per atom too far below white tin, the metal (against the real difference in Mehl et al., arXiv:2010.07168). So a metal's formation energy can be about 0.1 eV too high for each Sn atom, as our fit to measured intermetallics also finds, with a wide scatter. That changes its energy above the hull only where elemental Sn is a competing phase."], "structure": {"cell": {"a": 8.858, "c": 6.16}, "sites": [["Mg", "4d", "1/3", "2/3", 0], ["Mg", "6g", 0.3015, 0, 0.25], ["In", "2b", 0, 0, 0], ["Sn", "6g", 0.6292, 0, 0.25]], "relaxed_in": "r²SCAN", "starting_structure": "a calculated one from the Alexandria database"}, "values": {"unscreened_plasma_energy_of_free_electrons_eV": 4.88, "least_unscreened_plasma_energy_over_polarisations_eV": 4.17, "polarisation_of_plasmon_and_onset": "along c", "lowest_plasmon_eV": 12.6, "interband_onset_eV": null, "reflectance_percent": {"450 nm": 77, "550 nm": 78, "633 nm": 78, "650 nm": 78}, "permittivity_at_633_nm": {"ε1": -27, "ε2": 29}, "dip_in_reflectance": {"wavelength_nm": 490, "reflectance_percent": 75}, "interband_ε2": {"0.5 eV": 127, "0.75 eV": 110, "1 eV": 76, "1.25 eV": 60, "1.5 eV": 43, "2 eV": 27, "3 eV": 11, "5 eV": 2.1}, "plasmonic_quality_−ε1/ε2_at_633_nm": 0.93, "colour_CIELAB": {"L*": 90, "a*": 1, "b*": 0, "C*": 1}, "sunlight_absorbed_by_an_opaque_piece_percent": 21, "daylight_through_a_10_nm_film_percent": 14, "width_of_hyperbolic_range_eV": 0.0, "absorption_of_a_small_sphere_in_water_um2_per_um3": {"400 to 700 nm": 7.8, "700 to 1350 nm": 2.1}, "mean_interband_ε2_from_800_to_2500_nm": 81}, "ground_state": {"method": "r²SCAN", "program": "dft", "energy_above_hull_meV_per_atom": 132, "magnetic_order": "none"}, "notes_on_the_results": {"notes": ["The free electrons' plasma energy is 4.88 eV (4.2 across c and 6.1 along c). The plasmon is given for light polarised along c, where the crystal conducts best. With the transitions between bands, the lowest plasmon lies at 12.60 eV, where that polarisation's ε₁ rises through zero and ε₂, with the free electrons' part, is 0.13.", "For light polarised along c, the ε₂ of the transitions between bands is already over 1 at 0.3 eV, the lowest energy that is looked at, so no onset is given. A clear window, in which it stays under 1 just above the plasmon, is looked for only where the plasmon lies under 5 eV.", "At 633 nm, depending on the polarisation, it reflects 79% across c and 75% along c, a contrast of 4 points.", "The absorption of a small sphere of it in water has no strong, clear peak between 0.5 and 5 eV, but rises to 88 μm² per μm³ by 5 eV. The sphere's plasmon needs ε₁ near −3.5 and a small ε₂."]}, "run_times": {"this_property": ["r²SCAN single point with independent-particle optics (18 atoms, 175 k-points, 224 bands, k·p interpolation between the k-points): 3.8 min on 4 vCPUs (Intel Xeon)."]}}